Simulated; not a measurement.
{"formula": "KAgZrTeSe2", "space_group": "P2_1/m", "property": "relaxed structure and formation energy", "method": {"name": "r²SCAN+rVV10", "program": "dft"}, "notes": ["A learned potential took the relaxation's first steps, and DFT finished it. No distortion of lower symmetry was looked for, except any that an order of spins or orbitals brings, so the crystal may be unstable against one.", "The values with spin–orbit coupling rest on a further run, with no atom moved. All the others leave it out.", "The hull is built from a list of measured and predicted phases of these elements, in the same method. Most of those were relaxed by a learned potential and then loosely by DFT, which in a few left the potential's cell as it was.", "In our tests the cohesive energies of 22 transition metals missed by 0.4 eV per atom on average, and a compound carries its elements' errors in proportion.", "A label such as Se1 counts that element's sites, in the structure's order.", "Our list of phases has no other structure of this formula, so none was compared.", "r²SCAN+rVV10 puts Cu's and Ag's filled d levels too high, so such a compound's gap is typically 0.6 to 1.1 eV too narrow, and can close."], "caution": "Some of these results are doubtful; see the notes after them.", "values": {"formation_energy_eV_per_atom": -1.187, "energy_above_hull_meV_per_atom": 0, "cohesive_energy_eV_per_atom": 4.18, "band_gap_eV": 0.0, "states_at_fermi_level_per_eV_per_atom": 0.03, "unenhanced_sommerfeld_coefficient_mJ_per_K2_per_mol_of_atoms": 0.07, "density_g_per_cm3": 5.4, "volume_Å3_per_atom": 26.85, "magnetic_order": "none", "formation_energy_with_spin_orbit_eV_per_atom": -1.184, "band_gap_with_spin_orbit_eV": 0.0, "states_at_fermi_level_with_spin_orbit_per_eV_per_atom": 0.03, "dimensions_of_bonding": 3, "is_polar": false, "nearest_neighbours_Å": {"Ag–Se": 2.62, "Zr–Se": 2.73, "Ag–Te": 2.82, "K–Se": 3.26}, "neighbours": {"K": "5 Se (2 at 3.26, 2 at 3.34 and 1 at 3.51 Å), 3 Te (2 at 3.54 and 1 at 4.11 Å), 3 Ag (2 at 3.89 and 1 at 4.10 Å) and 2 K at 4.03 Å", "Ag": "1 Se at 2.62 Å, 3 Te (2 at 2.82 and 1 at 2.92 Å), 2 Ag at 2.84 Å and 2 Zr at 3.31 Å [AgSeTe₃ tetrahedron, angles 91 to 121°]", "Zr": "5 Se (2 at 2.73 and 3 at 2.75 Å), 1 Te at 2.86 Å and 2 Ag at 3.31 Å [ZrSe₅Te octahedron, angles 82 to 104°]", "Te": "3 Ag (2 at 2.82 and 1 at 2.92 Å), 1 Zr at 2.86 Å and 3 K (2 at 3.54 and 1 at 4.11 Å)", "Se1": "1 Ag at 2.62 Å, 2 Zr at 2.73 Å and 3 K (2 at 3.34 and 1 at 3.51 Å)", "Se2": "3 Zr at 2.75 Å and 2 K at 3.26 Å"}, "lowest_mixture_of_other_formulas": [{"formula": "ZrSe2", "space_group": "P-3m1", "share_of_atoms": 0.286, "formation_energy_eV_per_atom": -1.57, "structure_is_from": "the Materials Project"}, {"formula": "KAg3Te2", "space_group": "C2/m", "share_of_atoms": 0.286, "formation_energy_eV_per_atom": -0.436, "structure_is_from": "the Materials Project"}, {"formula": "K2ZrSe3", "space_group": "C2/m", "share_of_atoms": 0.286, "formation_energy_eV_per_atom": -1.59, "structure_is_by_analogy": true}, {"formula": "KAgZrTe3", "space_group": "P2_1/m", "share_of_atoms": 0.143, "formation_energy_eV_per_atom": -0.947, "structure_is_from": "Alexandria"}], "energy_above_that_mixture_meV_per_atom": -24}, "structure": {"cell": {"a": 8.471, "b": 4.028, "c": 9.95, "beta": 108.35}, "sites": [["K", "2e", 0.2164, 0.25, 0.2422], ["Ag", "2e", 0.0762, 0.25, 0.6003], ["Zr", "2e", 0.6818, 0.25, 0.1569], ["Te", "2e", 0.7183, 0.25, 0.4525], ["Se", "2e", 0.114, 0.25, 0.8719], ["Se", "2e", 0.5468, 0.25, 0.8668]], "relaxed_in": "r²SCAN+rVV10", "before_relaxation": {"source": "a calculated one from the Open Quantum Materials Database", "space_group": "P2_1/m", "cell": {"a": 8.539, "b": 4.05, "c": 10.329, "beta": 109.92}, "sites": [["K", "2e", 0.2309, 0.25, 0.2513], ["Ag", "2e", 0.0765, 0.25, 0.6038], ["Zr", "2e", 0.6852, 0.25, 0.1572], ["Te", "2e", 0.7173, 0.25, 0.4451], ["Se", "2e", 0.1094, 0.25, 0.8673], ["Se", "2e", 0.547, 0.25, 0.8727]]}}, "notes_on_the_results": {"notes": ["The states at the Fermi level are averaged over about 0.1 eV. Its bands overlap so little that this average may be what gives it most of them, so they and the Sommerfeld coefficient are only rough.", "Through its 3 Te and 1 Se, Ag shares edges with 2 Ag and 2 Zr, and corners with 2 Ag (Ag–Te–Ag 91°) and 1 Zr. Through its 1 Te and 5 Se, Zr shares edges with 2 Ag and 4 Zr, and a corner with 1 Ag. That count leaves out K.", "The formation energy is relative to bcc K, fcc Ag, ω-Zr (lower in r²SCAN+rVV10 than its usual form), trigonal Te and trigonal Se.", "No lower state came from starting with parallel spins.", "Any gap is under 0.05 eV, as the valence and conduction bands touch or nearly do. They are at most 0.04 eV apart.", "With spin–orbit coupling any gap is at most 0.02 eV."], "on_the_method": {"known_error": "On compounds with a large volume per atom in our tests, it missed measured formation enthalpies by 0.06 eV per atom and volumes by 1.7% on average. Its competing phases and elements may have used any of our builds. Put on one zero, their energies agreed within 0.13 meV per atom in nine of ten, but about one magnetic run in fifty ended in another state."}}, "run_times": {"relaxation_and_ground_state": ["The learned potential PET-MAD, first guess at the structure, which DFT may not use (12 atoms): 11 s on 4 vCPUs (AMD EPYC).", "r²SCAN+rVV10 single point (12 atoms, 32 k-points, spin-polarised): 42 s on 4 vCPUs (Intel Xeon).", "r²SCAN+rVV10 single point, 5 runs (12 atoms): from 12 s (120 k-points, light settings) to 20 s (120 k-points, spin-polarised, light settings) on 16 vCPUs (Intel Xeon), summing to 85 s.", "r²SCAN+rVV10 relaxation (12 atoms, 60 k-points, 6 steps): 17 s on 16 vCPUs (Intel Xeon).", "r²SCAN+rVV10 single point with band energies, 2 runs (12 atoms, 144 k-points): 14 s (bands at 30 k-points) and 23 s (bands at 223 k-points) on 16 vCPUs (Intel Xeon).", "r²SCAN+rVV10 single point with density of states (12 atoms, 70 k-points, 560-point k-mesh for the density of states): 32 s on 16 vCPUs (Intel Xeon).", "r²SCAN+rVV10+SOC single point with density of states (12 atoms, 70 k-points, 560-point k-mesh for the density of states): 7.5 min on 16 vCPUs (Intel Xeon).", "r²SCAN+rVV10+SOC single point with band energies (12 atoms, 70 k-points, bands at 13 k-points): 20 s on 16 vCPUs (Intel Xeon).", "Together these used 2.9 vCPU-hours."]}}